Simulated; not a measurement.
{"formula": "RbPSe6", "space_group": "Pca2_1", "property": "relaxed structure and ground state", "method": {"name": "r²SCAN", "program": "ABINIT 10.8.3", "in_general": "The crystal is relaxed with density functional theory in ABINIT, a plane-wave PAW code, using r²SCAN, a meta-GGA functional, with spin. DFT starts from a learned potential's guess (PET-MAD or PET-OMat) where that lies near the starting structure, and from the starting structure too where the guess goes far. A few collinear magnetic orders are tried wherever a moment survives, and the relaxation keeps the starting symmetry unless such an order lowers it. All this is at 0 K, for perfectly ordered crystals, without zero-point energy, spin–orbit coupling, a Hubbard U or long-range dispersion forces. ABINIT's PAW files are the JTH set, which was made with PBE."}, "structure": {"cell": {"a": 12.038, "b": 6.975, "c": 11.653}, "sites": [["Rb", "4a", 0.1297, 0.1853, 0], ["P", "4a", 0.1655, 0.7797, 0.3126], ["Se", "4a", 0.0842, 0.6819, 0.1417], ["Se", "4a", 0.1018, 0.255, 0.6892], ["Se", "4a", 0.1239, 0.076, 0.3421], ["Se", "4a", 0.1311, 0.9383, 0.6127], ["Se", "4a", 0.1387, 0.5742, 0.4482], ["Se", "4a", 0.1504, 0.7421, 0.7778]], "relaxed_in": "r²SCAN", "starting_structure": "a measured one from the Crystallography Open Database", "before_relaxation": {"space_group": "Pca2_1", "cell": {"a": 11.776, "b": 6.858, "c": 11.46}, "sites": [["Rb", "4a", 0.1322, 0.19, 0], ["P", "4a", 0.166, 0.7753, 0.3067], ["Se", "4a", 0.0851, 0.679, 0.1334], ["Se", "4a", 0.103, 0.256, 0.6888], ["Se", "4a", 0.126, 0.0779, 0.3351], ["Se", "4a", 0.1291, 0.9362, 0.6114], ["Se", "4a", 0.1344, 0.5654, 0.4426], ["Se", "4a", 0.1461, 0.7378, 0.7781]]}}, "values": {"volume_Å3_per_atom": 30.58, "density_g_per_cm3": 4.01, "formation_energy_eV_per_atom": -0.419, "band_gap_eV": 2.14, "least_direct_gap_eV": 2.17, "magnetic_order": "none"}, "measured": ["Measured at an unlisted temperature: a = 11.776 Å, b = 6.858 Å and c = 11.460 Å (Chung et al., Inorganic Chemistry, 2004; COD 4310931). The relaxed volume is 5.7% larger. In the measured cell, the relaxed fractional coordinates put every atom within 0.09 Å of its measured place."], "notes_on_the_results": {"notes": ["Relaxed RbPSe₆: space group Pca2_1, 32 atoms in the primitive cell, 30.58 Å³ per atom, 4.01 g/cm³", "Neighbours: Rb has 12 Se at 3.51 to 4.06 Å [3 more Se at 4.68 to 4.70 Å]. P has 4 Se at 2.15 to 2.32 Å. Se1 has 1 P at 2.32 Å, 1 Se at 2.35 Å (P–Se–Se 98°) and 2 Rb at 3.88 and 3.92 Å. Se2 and Se4 have 2 Se at 2.35 to 2.41 Å (103 to 104° apart) and 2 Rb at 3.51 to 3.94 Å. Se3 has 1 P at 2.15 Å and 3 Rb (1 at 3.57, 1 at 4.00 and 1 at 4.06 Å). Se5 has 1 P at 2.16 Å and 2 Rb at 3.69 and 3.94 Å. Se6 has 1 P at 2.27 Å, 1 Se at 2.37 Å (P–Se–Se 100°) and 1 Rb at 4.04 Å. The shortest Rb–P distance is 4.18 Å.", "Formation energy: −0.419 eV per atom, from bcc Rb (space group Im-3m), black P (space group Cmce; measured enthalpies usually start from red P or else from white P, which lies higher) and trigonal Se (space group P3_121).", "Magnetism: no moments survive from a start with parallel spins.", "Band gap (r²SCAN): 2.14 eV, indirect, from Γ to the zone-boundary point k = (0.5, 0, 0). At their nearest, the two edges' k-points lie 0.26 Å⁻¹ apart. The least direct gap is 2.17 eV, at a point near k = (0.4, 0.08, 0). Here k is in the reciprocal axes of the conventional cell."]}, "run_times": {"this_calculation": ["The learned potential PET-MAD, first guess at the structure, which DFT may not use (32 atoms): 13 s on 4 vCPUs (AMD EPYC).", "ABINIT, r²SCAN single point (32 atoms, 8 k-points, spin-polarised, light settings): 11 min on 16 vCPUs (AMD EPYC).", "The learned potential PET-OMat, finite-difference Hessian to precondition DFT's relaxation, 2 runs (32 atoms): 12 s each on 4 vCPUs (AMD EPYC).", "ABINIT, r²SCAN relaxation, 2 runs (32 atoms): 44 min (24 k-points, 3 steps) and 79 min (8 k-points, 5 steps) on 16 vCPUs (AMD EPYC).", "ABINIT, r²SCAN single point with band energies (32 atoms, 12 k-points, bands at 87 k-points): 30 min on 16 vCPUs (AMD EPYC).", "Together these used 44 vCPU-hours."]}}